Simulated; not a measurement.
{"formula": "CsCa(NO2)3", "space_group": "R3", "property": "elastic stiffness", "method": {"name": "r²SCAN, from the stresses under strains of about 1% with the atoms relaxed, at 0 K", "program": "dft", "known_error": "In our tests of r²SCAN on semiconductors and insulators without moments, the bulk modulus was typically 6% from the measured one (167 crystals), and the shear modulus 4%, mostly too high (57)."}, "notes": ["The constants are the independent ones, in Voigt's notation, with x along a and y in the plane of a and b.", "The first three moduli are a polycrystal's, as Hill's means of Reuss's and Voigt's bounds, and they give the sound speeds and the Debye temperature. The hydrostatic bulk modulus is a single crystal's, in the limit of zero pressure. The minimum conductivity is Cahill's estimate of what vibrations alone would carry in the same solid fully disordered, at high temperature, and isn't the crystal's.", "An elastically stable crystal can still have unstable vibrations.", "The remaining notes are on the crystal's structure and ground state.", "The gap in r²SCAN is typically 20 to 30% too narrow, by our tests."], "structure": {"cell": {"a": 7.803, "c": 9.616}, "sites": [["Cs", "3a", 0, 0, 0], ["Ca", "3a", 0, 0, 0.4661], ["N", "9b", 0.1744, 0.7939, 0.3122], ["O", "9b", 0.0088, 0.7756, 0.2835], ["O", "9b", 0.104, 0.3608, 0.4178]], "relaxed_in": "r²SCAN", "starting_structure": "a calculated one from the Materials Project"}, "values": {"bulk_modulus_GPa": 29.0, "shear_modulus_GPa": 14.1, "young_modulus_GPa": 36.4, "poisson_ratio": 0.29, "elastically_stable": true, "elastic_constants_GPa": {"C11": 44.9, "C12": 17.3, "C13": 23.3, "C33": 43.8, "C44": 19.7, "C14": 5.7, "C15": 0.3}, "density_g_per_cm3": 3.06, "hydrostatic_bulk_modulus_GPa": 29.0, "bulk_modulus_bounds_GPa": [29.0, 29.0], "shear_modulus_bounds_GPa": [12.9, 15.3], "universal_anisotropy_index": 0.92, "bulk_over_shear_modulus": 2.06, "young_moduli_along_x_y_z_GPa": [29.5, 29.5, 26.3], "linear_compressibilities_along_x_y_z_per_TPa": [12.5, 12.5, 9.52], "longitudinal_sound_speed_km_per_s": 3.96, "transverse_sound_speed_km_per_s": 2.15, "mean_sound_speed_km_per_s": 2.4, "debye_temperature_K": 287, "minimum_lattice_thermal_conductivity_W_per_m_K": 0.74}, "ground_state": {"method": "r²SCAN", "program": "dft", "energy_above_hull_meV_per_atom": 108, "magnetic_order": "none"}, "run_times": {"this_property": ["r²SCAN relaxation in a fixed cell for the elastic constants, 3 runs (11 atoms, 108 k-points): from 12 s (7 steps) to 23 s (6 steps) on 16 vCPUs, summing to 47 s.", "r²SCAN relaxation in a fixed cell for the elastic constants, 2 runs (11 atoms, 108 k-points, 6 steps): 14 to 99 s each on 4 vCPUs (AMD EPYC).", "Together these used 20 vCPU-minutes."]}}